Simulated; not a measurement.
{"formula": "TaCl5", "space_group": "C2/m", "property": "a structure, formation energy and energy above competing phases from up to four learned potentials", "method": {"name": "a look by learned potentials, starting from the crystal as relaxed in r²SCAN+rVV10", "program": "UPET 0.3.1; MACE 0.3.16; ASE 3.30", "run_in": "the learned potential PET-MAD", "as_run": ["Learned potentials relaxed the crystal again, with its symmetry kept, so the structure and all values here come from their relaxations and not from DFT's. They give no moments and no gap. This is PET-MAD's structure."], "in_general": "Up to four learned potentials, and not DFT, relax the crystal, its elements and its likeliest competing phases: PET-MAD 1.6 and PET-OMATPES, which learned r²SCAN, and PET-OMat and MACE-MPA-0, which learned PBE. The first that suits it gives the values. None has dispersion or tells magnetic orders apart. For nine in ten dense, nonmagnetic crystals, volume was within 1% of r²SCAN's, and energy above competing phases within 25 meV per atom. ASE relaxes each structure, and our own scripts compare their energies. A gas is taken as a solid, with a fixed correction to r²SCAN's gas in the potentials that learned that functional.", "caveats": ["This crystal's bonds form no network in three dimensions. If its parts are held together only weakly, the volume can be far off, since the energy then changes little with the gaps between them and no potential has dispersion."]}, "notes": ["potential | learned from | space group | volume (Å³ per atom) | formation energy (eV per atom) | height above the lowest mixture (meV per atom) | height above the formula's lowest other listed structure (meV per atom)", "Fixed settings of the potentials' relaxations of a crystal and its competing phases, unless a run says otherwise: BFGS moves the atoms and the cell together, in steps of up to 0.15 Å, until the forces are under 0.003 eV/Å or ten energies in a row lie within 0.04 meV per atom. It stops after 300 steps, or fewer in a cell of over 20 atoms, and has then settled only if its energy moved by under 2 meV per atom in the last fifth of those steps."], "caution": "Some of these results are doubtful; see the notes after them.", "values": {"volume_in_a_learned_potential_at_its_own_relaxed_structure_in_Å³_per_atom": 28.31, "formation_energy_in_a_learned_potential_at_its_own_relaxed_structures_in_eV_per_atom": -1.593, "energy_above_competing_phases_in_a_learned_potential_at_its_own_relaxed_structures_in_meV_per_atom": -269}, "structure": {"cell": {"a": 18.263, "b": 17.723, "c": 5.802, "beta": 90.51}, "sites": [["Ta", "4g", 0, 0.1108, 0], ["Ta", "8j", 0.1668, 0.3891, 0.4843], ["Cl", "4i", 0.0521, 0, 0.228], ["Cl", "4i", 0.2812, 0, 0.7406], ["Cl", "4i", 0.3854, 0, 0.2913], ["Cl", "8j", 0.0559, 0.1922, 0.2443], ["Cl", "8j", 0.0647, 0.4019, 0.2489], ["Cl", "8j", 0.1021, 0.0979, 0.7707], ["Cl", "8j", 0.1109, 0.308, 0.7269], ["Cl", "8j", 0.2226, 0.3079, 0.2422], ["Cl", "8j", 0.2311, 0.0979, 0.2809]], "relaxed_in": "r²SCAN+rVV10", "starting_structure": "a measured one from the Crystallography Open Database"}, "notes_on_the_results": {"notes": ["Learned potentials relaxed the crystal again, with its symmetry kept, so the structure and all values here come from their relaxations and not from DFT's. They give no moments and no gap. This is PET-MAD's structure.", "Relaxed TaCl₅: space group C2/m, 36 atoms in the primitive cell, 28.31 Å³ per atom, 3.50 g/cm³", "{\"group\": \"C2/m\", \"cell\": {\"a\": 18.794, \"b\": 18.038, \"c\": 6.013, \"beta\": 90.59}, \"sites\": [[\"Ta\", \"4g\", 0, 0.1095, 0], [\"Ta\", \"8j\", 0.167, 0.3906, 0.4813], [\"Cl\", \"4i\", 0.0498, 0, 0.2217], [\"Cl\", \"4i\", 0.2828, 0, 0.7363], [\"Cl\", \"4i\", 0.3832, 0, 0.3011], [\"Cl\", \"8j\", 0.0537, 0.1893, 0.239], [\"Cl\", \"8j\", 0.0673, 0.4027, 0.2552], [\"Cl\", \"8j\", 0.1001, 0.0973, 0.7822], [\"Cl\", \"8j\", 0.1129, 0.3109, 0.7169], [\"Cl\", \"8j\", 0.221, 0.3107, 0.2464], [\"Cl\", \"8j\", 0.2332, 0.0972, 0.2929]]}", "Neighbours: Ta1 and Ta2 have 6 Cl at 2.26 to 2.55 Å [TaCl₆ octahedron, uneven bonds, angles 79 to 101°]. Cl1, Cl2 and Cl3 have 2 Ta at 2.55 Å (101° apart). Cl4, Cl5, Cl6, Cl7, Cl8 and Cl9 have 1 Ta at 2.26 to 2.31 Å. The shortest Ta–Ta distance is 3.95 Å.", "The strongest bonds, judged by their lengths, form separate Ta₂Cl₁₀ groups, and the shortest contact between those is Cl–Cl at 3.74 Å.", "PET-MAD | r²SCAN | C2/m | 28.31 | −1.593 | −269 | −2", "PET-OMATPES | r²SCAN | C2/m | 28.59 | −1.579 | −264 | −1", "PET-OMat | PBE | C2/m | 34.53 | −1.350 | −269 | −1", "MACE-MPA-0 | PBE | C2/m | 34.08 | −1.349 | −268 | 1", "Each potential's energies are on its own scale. It relaxed the elements too, and the listed phases that were likeliest to compete: one compound of another formula and 2 other structures of this formula. In PET-MAD the energy above these competing phases is −269 meV per atom, which is the height above the mixture. The crystal lies within 5 meV per atom of the lowest other listed structure in that potential, which counts as a tie.", "In PET-MAD, PET-OMATPES and PET-OMat, the lowest mixture is 83% TaCl₄ (from the Materials Project, space group C2/m) and 17% elemental Cl (based on a solid in space group Cmce), by atoms. In MACE-MPA-0, it is 83% TaCl₄ (from the Materials Project, space group Immm, relaxed from C2/m) and 17% elemental Cl (based on a solid in space group Cmce), by atoms. In PET-MAD, the formula's lowest other listed structure is TaCl₅ (structure by analogy, space group P2_1/c). In PET-OMATPES, PET-OMat and MACE-MPA-0, it is TaCl₅ (structure by analogy, space group P-1).", "In PET-OMat and MACE-MPA-0, which learned PBE, the volume is at least 19% larger than in PET-MAD and PET-OMATPES, which learned r²SCAN, where about 2% is usual. This crystal's bonds form no network in three dimensions. If its parts are held together only weakly, the volume can be far off, since the energy then changes little with the gaps between them and no potential has dispersion.", "Relaxing the crystal took 25 steps in PET-MAD, 15 steps in PET-OMATPES (from PET-MAD's result), 48 steps in PET-OMat and 127 steps in MACE-MPA-0."]}, "run_times": {"this_calculation": ["The learned potentials MACE-MPA-0, PET-MAD, PET-OMat and PET-OMATPES, relaxation in each, 8 runs: from 11 s (1 atom) to 2.2 min (36 atoms) on 4 vCPUs (AMD EPYC), summing to 8.5 min."]}}